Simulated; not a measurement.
{"formula": "YNi3", "space_group": "R-3m", "property": "relaxed structure and formation energy", "method": {"name": "r²SCAN", "program": "dft", "known_error": "On magnetic metals in our tests, it missed measured formation enthalpies by 0.08 eV per atom and volumes by 2% on average. Its competing phases and elements may have used one too. Put on one zero, their energies agreed within 0.13 meV per atom in nine of ten, but about one magnetic run in fifty ended in another state."}, "notes": ["A learned potential took the relaxation's first steps, and DFT finished it. No distortion of lower symmetry was looked for, except any that an order of spins or orbitals brings, so the crystal may be unstable against one.", "The hull is built from a list of measured and predicted phases of these elements, in the same method. Most of those were relaxed by a learned potential and then loosely by DFT, which in a few left the potential's cell as it was.", "In our tests the cohesive energies of 22 transition metals missed by 0.4 eV per atom on average, and a compound carries its elements' errors in proportion.", "The states at the Fermi level are averaged over about 0.1 eV.", "A label such as Y1 counts that element's sites, in the structure's order."], "caution": "Some of these results are doubtful; see the notes after them.", "values": {"formation_energy_eV_per_atom": -0.349, "energy_above_hull_meV_per_atom": 0, "cohesive_energy_eV_per_atom": 4.87, "band_gap_eV": 0.0, "states_at_fermi_level_per_eV_per_atom": 0.72, "unenhanced_sommerfeld_coefficient_mJ_per_K2_per_mol_of_atoms": 1.7, "density_g_per_cm3": 7.79, "volume_Å3_per_atom": 14.12, "magnetic_order": "ferromagnetic", "kind_of_order_is_decided_in_this_method": true, "net_moment_μB_per_formula_unit": 0.66, "dimensions_of_bonding": 3, "is_polar": false, "nearest_neighbours_Å": {"Ni–Ni": 2.42, "Y–Ni": 2.83}, "neighbours": {"Y1": "18 Ni (6 at 2.85 and 12 at 3.15 Å) and 2 Y at 3.35 Å", "Y2": "12 Ni (6 at 2.83, 3 at 2.93 and 3 at 3.08 Å) and 4 Y (3 at 3.15 and 1 at 3.35 Å)", "Ni1": "6 Ni at 2.51 Å and 6 Y at 2.93 Å [icosahedron]", "Ni2": "9 Ni (3 at 2.42, 3 at 2.43 and 3 at 2.85 Å) and 3 Y at 2.85 Å", "Ni3": "7 Ni at 2.42 to 2.51 Å and 5 Y (2 at 2.83, 1 at 3.08 and 2 at 3.15 Å) [icosahedron]"}, "lowest_mixture_of_other_formulas": [{"formula": "Y2Ni7", "space_group": "R-3m", "share_of_atoms": 0.713, "formation_energy_eV_per_atom": -0.335, "structure_is_from": "the Materials Project"}, {"formula": "Y15Ni32", "space_group": "F-43m", "share_of_atoms": 0.287, "formation_energy_eV_per_atom": -0.371, "structure_is_from": "the Materials Project"}], "energy_above_that_mixture_meV_per_atom": -3}, "measured": ["Measured at an unlisted temperature: a = 4.978 Å and c = 24.449 Å (Smith and Hansen, Acta Crystallographica 19, 1019, 1965; COD 2310248). The relaxed volume is 3.1% smaller. In the measured cell, the relaxed fractional coordinates put every atom within 0.02 Å of its measured place.", "The measured magnetic order is ferromagnetic, at low temperature (quoted by Kwiecień and Chełkowska, Molecular Physics Reports, 2004).", "The measured Curie temperature is 29 K, by AC susceptibility, on a polycrystal (Kwiecień and Chełkowska, Molecular Physics Reports, 2004).", "A real order can be non-collinear, or repeat over a longer distance than any of the few arrangements that are calculated.", "Measured: saturation moment per atom 0.03 μB (magnetic measurement).", "Measured: volume 14.57 Å³/atom (diffraction)."], "structure": {"cell": {"a": 4.931, "c": 24.136}, "sites": [["Y", "3a", 0, 0, 0], ["Y", "6c", 0, 0, 0.1387], ["Ni", "3b", 0, 0, 0.5], ["Ni", "6c", 0, 0, 0.3332], ["Ni", "18h", 0.1662, 0.8338, 0.2522]], "relaxed_in": "r²SCAN", "before_relaxation": {"source": "a measured one from the Crystallography Open Database", "space_group": "R-3m", "cell": {"a": 4.978, "c": 24.449}, "sites": [["Y", "3a", 0, 0, 0], ["Y", "6c", 0, 0, 0.1386], ["Ni", "3b", 0, 0, 0.5], ["Ni", "6c", 0, 0, 0.3336], ["Ni", "18h", 0.1648, 0.8352, 0.2517]]}}, "notes_on_the_results": {"notes": ["The formation energy is relative to hcp Y (ferromagnetic in r²SCAN, unlike the real metal; the moments lower it by about 40 meV per atom) and ferromagnetic fcc Ni.", "Another structure of this formula, one built by analogy with a form of YFe₃, in space group P6_3/mmc, lies 2 meV per atom above the crystal, which counts as a tie, and has nearly the same volume.", "The relaxed crystal is itself among the listed phases, one from the Materials Project, and the Materials Project or the COD lists a sample in its space group.", "DFT often gives a metal weak moments that the real one lacks, so this one's may not be real."]}, "run_times": {"relaxation_and_ground_state": ["r²SCAN single point, 5 runs (12 atoms): from 10 s (256 k-points, light settings) to 35 s (256 k-points, spin-polarised, light settings) on 4 vCPUs (AMD EPYC), summing to 92 s.", "r²SCAN single point, 15 runs (spin-polarised): from 12 s (12 atoms, 512 k-points) to 38 s (12 atoms, 256 k-points, light settings) on 16 vCPUs (AMD EPYC), summing to 5.2 min.", "r²SCAN relaxation (12 atoms, 256 k-points, spin-polarised, 5 steps): 15 s on 16 vCPUs (AMD EPYC).", "r²SCAN single point, 3 runs (12 atoms, 256 k-points, spin-polarised, light settings): 76 s to 5.4 min each on 4 vCPUs (AMD EPYC), summing to 10 min.", "r²SCAN single point, 14 runs (spin-polarised, light settings): from 32 s to 5.1 min (both of those: 24 atoms, 128 k-points) on 16 vCPUs (AMD EPYC), summing to 34 min.", "r²SCAN single point with band energies (12 atoms, 512 k-points, bands at 150 k-points, spin-polarised): 23 s on 16 vCPUs (AMD EPYC).", "Together these used 11 vCPU-hours."]}}